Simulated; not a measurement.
{"formula": "LiTlPaS3", "space_group": "Cmcm", "property": "magnetic ground state among collinear orders", "method": {"name": "r²SCAN", "program": "dft", "known_error": "On compounds of Ce, Yb and the actinides in our tests, it told rightly whether a magnet has a net moment or is an antiferromagnet in 29 of 41, and gave moments to 30 of 43 that have no magnetic order. Its competing phases and elements may have used any of our builds. Put on one zero, their energies agreed within 0.13 meV per atom in nine of ten, but about one magnetic run in fifty ended in another state."}, "notes": ["The moments are spins alone, and a site's is that within a sphere whose radius is about 0.4 of its atom's shortest bond.", "The values with spin–orbit coupling rest on a further run, with no atom moved and the spins started along c. All the others leave it out.", "Few compounds of Pa have been made, so a missing competing phase is likelier than usual.", "A partly filled 5f shell has several states in r²SCAN, and a calculation can end in one that is up to 0.1 eV per atom above the lowest, with another gap and another ranking of the magnetic orders.", "The moments on protactinium are the spins alone, without the orbital moment, which opposes the spin and is usually as large or larger. The real moments on protactinium, and their order, may be quite different, or they may vanish.", "The fillings of the 5f orbitals in these states weren't compared, so some of the difference between them may not be a coupling of the spins.", "r²SCAN puts the filled 5f levels of protactinium too high and the empty ones too low, so the real gap may be much wider than r²SCAN's.", "The ground state's two gaps alone don't show whether spin–orbit coupling has inverted the bands.", "With spin–orbit coupling a gap in r²SCAN is usually too narrow, unless the bands are inverted, so it needn't be nearer the real one than the gap without."], "caution": "Some of these results are doubtful; see the notes after them.", "values": {"magnetic_order": "antiferromagnetic", "kind_of_order_is_decided_in_this_method": true, "net_moment_μB_per_formula_unit": 0.0, "site_moments_μB": {"Pa": [0.93, -0.93]}, "with_spin_orbit": {"sizes_of_spin_moments_μB": {"Pa": 0.84}}, "without_it_on_the_same_k_points": {"sizes_of_spin_moments_μB": {"Pa": 0.93}}, "list_of_orders": [{"order": "the ground state's order (spins opposed in all of the Pa–Pa pairs at 4.04 Å, all at 5.33 Å and half at 7.21 Å)", "energy_meV_per_magnetic_atom": -164}, {"order": "spins opposed in none of the Pa–Pa pairs at 4.04 Å, all at 5.33 Å and none at 7.21 Å", "energy_meV_per_magnetic_atom": -164}, {"order": "spins opposed in none of the Pa–Pa pairs at 4.04 Å, all at 5.33 Å and all at 7.21 Å", "energy_meV_per_magnetic_atom": -163}, {"order": "spins opposed in none of the Pa–Pa pairs at 4.04 Å, half at 5.33 Å and none at 7.21 Å", "energy_meV_per_magnetic_atom": -163}, {"order": "parallel spins", "energy_meV_per_magnetic_atom": 0}]}, "structure": {"cell": {"a": 4.124, "b": 13.685, "c": 10.712}, "sites": [["Li", "4c", 0, 0.4539, 0.25], ["Tl", "4c", 0, 0.732, 0.25], ["Pa", "4a", 0, 0, 0], ["S", "4c", 0, 0.052, 0.25], ["S", "8f", 0, 0.3744, 0.0509]], "relaxed_in": "r²SCAN", "starting_structure": "a calculated one from the Open Quantum Materials Database"}, "ground_state": {"method": "r²SCAN", "program": "dft", "energy_above_hull_meV_per_atom": 15}, "notes_on_the_results": {"notes": ["By their coarse meshes of k-points, the list's energies can be several meV off.", "Spins are opposed in all of the Pa–Pa pairs at 4.12 Å and in all at 5.36 Å. The spins form alternating (112) layers, 3.2 Å apart. The pairs that S bridges at over 140° are Pa–S–Pa at 5.36 Å (150°), all opposed.", "This is the lowest state found from ten collinear starts. The list's distances and energies, per Pa, are from rougher runs with fewer k-points, on the structure relaxed from parallel spins. With the two compared states relaxed and with the full k-points, this state lies 182 meV per Pa below parallel spins. The list leaves out further states, from −163 up. In the list, the state at 0 is a metal."]}}